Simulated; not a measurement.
{"step": "Ni(tmeda)* → Ni(CH3N(CH2)CH2CH2N(CH3)CH3)* + H*", "abbreviations": {"tmeda": "tetramethylethylenediamine, C6H16N2"}, "face": "NiSi(111)", "about": "Part of a network of reactions for the thermal atomic layer deposition of NiSi on itself. The slab was cut from the crystal at rev-vdW-DF2's lattice (a = 5.156, b = 3.364, c = 5.600 Å), and is 8.2 Å thick, with its lowest 57% of atoms held and Ni and Si outermost. In rev-vdW-DF2 it had the lowest surface energy, by only 1 to 3%, of 39 endings of 9 low-index faces that aren't polar, each in its smallest cell, at chemical potentials midway between those of the film's equilibria with its two neighbouring solids. In rev-vdW-DF2's tests of this slab with Cl, CO and an adatom, a finer k-mesh than the energies' moved an energy of adsorption by up to 0.01 eV (0.8%), a wider cell (where the site was the same) by 0.009 eV (0.7%), and more held layers by 0.03 eV (2.3%), where the percentages are of those energies' mean size.", "method": "Plane-wave PAW DFT in our DFT code. rev-vdW-DF2 made the structures and vibrations, from starts that learned potentials proposed, and r²SCAN+rVV10, optB88-vdW and RPBE are single points on those structures. optB88-vdW is close kin to rev-vdW-DF2, so their agreement shows little, and RPBE has no dispersion, so it binds large fragments too weakly. A star marks what is adsorbed. Each fragment is alone in its cell on a clean face, where a film that grows is crowded and rough. Energies are electronic, with no zero-point energy unless they say so. The slab is Ni42Si48, with its lowest 51 atoms held, in a cell of 1.16 nm² by 27.5 Å, with a dipole correction. Its k-mesh is 2×2 shifted for structures and 3×3 shifted for energies, which are extrapolated from a Gaussian smearing of 0.2 eV. Each energy had a search for lower electronic states. rev-vdW-DF2's also tested for a magnet, and the other methods have spin only where it found one. Wavenumbers are with the slab held still, so by the reduced mass the stretch of a bond to one of its atoms is too low, by up to about half where that atom is much the lighter. Reactants and products are each at their lowest found, and apart, from runs that aren't among those timed here. Atoms count as bonded within 1.22 times the sum of their covalent radii plus 0.1 Å, and hollows of different stacking aren't told apart.", "search": "The learned potential PET-MAD began 18 scans and 40 guesses with the bonds half made, and refined the lowest, which it also tried at 24 other places. Another learned potential climbed from 32 copies of the lowest tops. DFT tried 4 of the lowest paths, and a lower one may exist. Moves between sites and conformers are taken to be faster than the step. One calculator jumped between all these structures, which is the likely cause of any warning on its trajectory's energy.", "known_errors": ["Against 15 barriers of small molecules on Ru, Rh, Ir and NiAl, derived from measurements (three are those of functionals that match molecular beams, one of them RPBE), the mean absolute error was 0.41 eV (46% of the mean size) in rev-vdW-DF2, 0.50 (55%) in r²SCAN+rVV10, 0.35 (39%) in optB88-vdW and 0.16 (18%) in RPBE. On average rev-vdW-DF2 put the 7 from the gas 0.56 eV (77%) too low, the 5 splittings on the surface 0.29 eV (31%) too low and the 3 recombinations 0.28 eV (22%) too high. In rev-vdW-DF2, 29 differences between them of over 0.2 eV (0.87 on average) were 58% off, and 86% had the right sign. So rev-vdW-DF2 missed our pass mark (0.2 eV and 25%, with differences under 50% off and 85% right in sign). RPBE met it. Trends between faces are barely tested. No measured case had a halogen, a precursor or a large ligand, or was on Mo or a silicide.", "In all 26 whole reactions that were checked against tabulated enthalpies (of metal halides, carbonyls and RuO₄), all four methods put the way from the gaseous precursor to the film too far uphill, by a mean 1.6 to 1.9 eV a molecule (47% to 57% of the mean size). Their spread doesn't show this error, and how it's shared among the steps is unknown.", "A random 162 steps were searched again on PET-MAD alone, about three times as hard and from another seed. In rev-vdW-DF2 its top was over 0.1 eV lower (about 14% of a typical barrier) in 24, and that much higher in 11. Only 10 of the lower ones were converged saddles that lead to the products, and those were at most 0.5 eV lower.", "As a test of the program alone, VASP made r²SCAN+rVV10 single points on the same structures for 1099 steps of smaller fragments without spin. Its barriers differed from our DFT code's by a mean 0.004 eV (0.6% of their mean size), and by at most 0.03."], "outcome": "The top is a saddle that was converged on DFT's forces, with a negative curvature along its mode. DFT relaxations from its two sides gave the structures before and after it. Those could stop at 0.05 eV/Å, so either may be a shelf and no true minimum.", "top_above_the_reactants_eV": {"rev-vdW-DF2": 1.47, "r²SCAN+rVV10": 1.62, "optB88-vdW": 1.44, "RPBE": 1.16, "range": "0.46 eV, 32% of their mean size (0.18 eV without RPBE)"}, "reaction_energy_eV": {"rev-vdW-DF2": -0.32, "r²SCAN+rVV10": -0.42, "optB88-vdW": -0.36, "RPBE": -0.43, "range": "0.11 eV, 29% of their mean size (0.10 eV without RPBE)", "signs": "agree"}, "rates": {"about": "By transition-state theory, at kT/h over the highest in free energy of the top and the two sides, with no tunnelling, diffusion or count of equivalent paths. Where two fragments meet, a constant is per site, and is to be multiplied by both coverages. The adsorbate's atoms vibrate harmonically on a rigid slab, with imaginary modes and those under 50 cm⁻¹ raised to that, which understates the entropy of what is loosely bound.", "°C": [200, 300, 400], "forward": {"rev-vdW-DF2_zero_point_change_to_the_top_eV": -0.21, "rev-vdW-DF2_prefactor_over_the_top_at_300_°C_per_s": "9.4e+13", "log10_rate_constant_per_s": {"rev-vdW-DF2": [0.4, 2.9, 4.6], "r²SCAN+rVV10": [-1.2, 1.5, 3.5], "optB88-vdW": [0.7, 3.2, 4.9], "RPBE": [3.7, 5.6, 6.9], "range": [4.9, 4.1, 3.4], "range_without_RPBE": [1.9, 1.7, 1.4]}}, "backward": {"rev-vdW-DF2_zero_point_change_to_the_top_eV": -0.07, "rev-vdW-DF2_prefactor_over_the_top_at_300_°C_per_s": "5.5e+13", "log10_rate_constant_per_s": {"rev-vdW-DF2": [-4.7, -1.4, 0.9], "r²SCAN+rVV10": [-7.3, -3.6, -0.9], "optB88-vdW": [-4.7, -1.4, 0.9], "RPBE": [-2.5, 0.4, 2.4], "range": [4.8, 4.0, 3.3], "range_without_RPBE": [2.6, 2.2, 1.8]}}}, "in_rev-vdW-DF2": {"apart": {"Ni(tmeda)*": "Ni to 2 Ni and 3 Si; N to 1 Si", "Ni(CH3N(CH2)CH2CH2N(CH3)CH3)*": "Ni to 1 Ni and 3 Si; C to 1 Si", "H*": "H to 1 Si"}, "along_the_path": {"before": {"eV_against_the_top_on_the_structures_mesh": -0.95, "parting_C18–H21_Å": 1.11, "bonded": "Ni to 2 Ni and 3 Si"}, "top": {"eV_against_the_top_on_the_structures_mesh": 0.0, "parting_C18–H21_Å": 1.95, "bonded": "Ni to 2 Ni and 3 Si; H to 1 Si"}, "after": {"eV_against_the_top_on_the_structures_mesh": -0.4, "parting_C18–H21_Å": 2.9, "bonded": "Ni to 2 Ni and 3 Si; C to 1 Ni; H to 1 Si"}}, "at_the_top": {"bonds_to_the_slab_Å": {"Ni1–Si(s)": [2.23, 2.28, 2.33], "Ni1–Ni(s)": [2.52, 2.72], "H21–Si(s)": [1.56]}, "own_bonds_Å": {"Ni1–N6": 2.08, "C2–N6": 1.48, "N6–C7": 1.49, "N6–C11": 1.49, "C11–C14": 1.53, "C14–N17": 1.48, "N17–C18": 1.33, "N17–C22": 1.46}, "bader_charge_e": -0.21, "bader_charges_e": {"Ni1": -0.13, "C2": 0.29, "N6": -0.91, "C7": 0.28, "C11": 0.29, "C14": 0.3, "N17": -1.1, "C18": 0.51, "C22": 0.33}, "work_function_eV": {"clean": 4.92, "with_it": 2.83}, "d_band_centre_of_the_bonded_atoms_when_clean_eV": -2.1, "largest_move_of_a_slab_atom_Å": 0.13, "wavenumbers_cm-1": "234i 46 57 71 108 127 144 147 157 176 185 219 227 240 247 291 310 327 337 350 451 454 506 512 574 707 755 811 832 843 961 997 1009 1043 1064 1074 1088 1096 1146 1156 1215 1235 1257 1306 1333 1364 1381 1389 1403 1410 1414 1423 1426 1427 1432 1441 1450 1454 1509 1659 2844 2861 2865 2871 2891 2932 2961 2981 2988 3005 3033 3043 3051 3066 3186", "structure_Å": "Ni1 0.00 0.00 0.57; C2 0.58 -1.04 3.30; H3 0.40 -1.03 4.39; H4 1.62 -0.76 3.10; H5 0.42 -2.04 2.89; N6 -0.31 -0.06 2.62; C7 0.10 1.31 3.02; H8 0.06 1.42 4.12; H9 -0.58 2.04 2.55; H10 1.12 1.50 2.67; C11 -1.72 -0.23 3.07; H12 -1.79 0.12 4.12; H13 -2.33 0.44 2.43; C14 -2.24 -1.66 2.96; H15 -2.07 -2.05 1.94; H16 -1.72 -2.33 3.66; N17 -3.69 -1.79 3.25; C18 -4.25 -2.99 3.20; H19 -5.27 -3.10 3.56; H20 -3.60 -3.86 3.10; H21 -5.05 -3.61 1.54; C22 -4.52 -0.60 3.43; H23 -4.50 0.02 2.51; H24 -4.17 0.00 4.28; H25 -5.55 -0.92 3.60; Ni(s) 1.22 1.01 -1.40; Si(s) -0.81 1.85 -0.59; Si(s) -1.15 -1.69 -0.33; Ni(s) -2.57 0.24 -0.27; Si(s) 2.12 -0.68 0.07; Si(s) -4.82 -3.84 0.01"}}, "run_times": ["a search for a fragment's poses with the learned potential PET-MAD (115 atoms): 997 s on 16 vCPUs (AMD EPYC).", "a search for a step's saddles with the learned potential PET-MAD (115 atoms): 863 s on 16 vCPUs (AMD EPYC).", "rev-vdW-DF2 search for a saddle and its ends in our DFT code, with the learned potential PET-MAD choosing the steps, 2 runs (115 atoms): 945 to 2,840 s each on 16 vCPUs (AMD EPYC).", "rev-vdW-DF2 relaxation of a slab in our DFT code (90 atoms): 40 s on 16 vCPUs (AMD EPYC).", "rev-vdW-DF2 single point on a slab in our DFT code, with a search for lower electronic states, 3 runs (90 to 115 atoms): 25 to 497 s each on 16 vCPUs (AMD EPYC).", "r²SCAN+rVV10 single point on a slab in our DFT code, with a search for lower electronic states, 2 runs (90 to 115 atoms): 155 to 171 s each on 16 vCPUs (AMD EPYC).", "optB88-vdW single point on a slab in our DFT code, with a search for lower electronic states, 2 runs (90 to 115 atoms): 38 to 58 s each on 16 vCPUs (AMD EPYC).", "RPBE single point on a slab in our DFT code, with a search for lower electronic states, 2 runs (90 to 115 atoms): 40 to 55 s each on 16 vCPUs (AMD EPYC).", "searches for saddles and their ends with a learned potential, and not DFT (115 atoms): 44 s on one shared H100.", "rev-vdW-DF2 force constants of an adsorbate by finite differences in our DFT code, 5 runs (115 atoms): 385 to 911 s each on 16 vCPUs (AMD EPYC)."]}